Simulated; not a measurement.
{"formula": "FrSbO(OH)4", "space_group": "P-1", "property": "relaxed structure and formation energy", "method": {"name": "r²SCAN", "program": "dft", "known_error": "On oxides and halides in our tests, it missed measured formation enthalpies by 0.07 eV per atom and volumes by 1% on average."}, "notes": ["The values with spin–orbit coupling rest on a further run, with no atom moved. All the others leave it out.", "The hull is built from a list of measured and predicted phases of these elements, in the same method. Most of those were relaxed by a learned potential and then loosely by DFT, which in a few left the potential's cell as it was.", "The formation energy leaves out zero-point energy, which matters with so much hydrogen.", "A label such as O1 counts that element's sites, in the structure's order.", "Our list of phases has no other structure of this formula, so none was compared.", "Nearly all the compounds of Fr from which the hull is built are copies of like elements' compounds, so a missing competing phase is likelier than usual.", "Francium has no stable isotope, so this crystal is radioactive.", "The gap in r²SCAN is typically 20 to 30% too narrow, by our tests."], "values": {"formation_energy_eV_per_atom": -1.386, "energy_above_hull_meV_per_atom": 0, "band_gap_eV": 4.11, "gap_is_direct": false, "least_direct_gap_eV": 4.17, "density_g_per_cm3": 4.98, "volume_Å3_per_atom": 13.0, "magnetic_order": "none", "formation_energy_with_spin_orbit_eV_per_atom": -1.383, "band_gap_with_spin_orbit_eV": 4.11, "least_direct_gap_with_spin_orbit_eV": 4.17, "dimensions_of_bonding": 3, "is_polar": false, "nearest_neighbours_Å": {"O–H": 0.97, "Sb–O": 1.97, "Fr–O": 3.1}, "neighbours": {"Fr": "12 O at 3.10 to 3.77 Å [1 more O at 4.31 Å]", "Sb": "6 O at 1.97 to 2.02 Å [SbO₆ octahedron, angles 81 to 93°]", "O1": "1 H at 0.98 Å, 1 Sb at 1.98 Å and 2 Fr at 3.23 and 3.48 Å", "O2": "1 H at 0.98 Å, 1 Sb at 2.00 Å and 1 Fr at 3.64 Å", "O3": "2 Sb at 2.00 Å (99° apart) and 2 Fr at 3.14 and 3.17 Å", "O4": "1 H at 0.97 Å, 1 Sb at 2.02 Å and 3 Fr (1 at 3.59, 1 at 3.66 and 1 at 3.77 Å)", "O5": "1 H at 0.98 Å, 1 Sb at 1.97 Å and 3 Fr (1 at 3.10, 1 at 3.32 and 1 at 3.38 Å)", "H1, H3 and H4": "1 O at 0.98 Å, facing 1 O at 1.75 to 1.81 Å (O–H···O 169 to 170°)", "H2": "1 O at 0.97 Å, facing 1 O at 2.28 Å (O–H···O 156°)"}, "shortest_distances_of_other_pairs_Å": {"Sb–Sb": 3.04}, "lowest_mixture_of_other_formulas": [{"formula": "FrOH·3H2O", "space_group": "P2_1/c", "share_of_atoms": 0.545, "formation_energy_eV_per_atom": -1.178, "structure_is_by_analogy": true}, {"formula": "Fr2Sb4O11", "space_group": "C2/m", "share_of_atoms": 0.386, "formation_energy_eV_per_atom": -1.664, "structure_is_by_analogy": true}, {"formula": "H2O", "space_group": "Cmc2_1", "share_of_atoms": 0.068, "formation_energy_eV_per_atom": -1.045, "structure_is_from": "the Materials Project"}], "energy_above_that_mixture_meV_per_atom": -29}, "structure": {"cell": {"a": 6.631, "b": 6.649, "c": 7.553, "alpha": 88.82, "beta": 109.73, "gamma": 113.04}, "sites": [["Fr", "2i", 0.1661, 0.0062, 0.2897], ["Sb", "2i", 0.4579, 0.6271, 0.139], ["O", "2i", 0.2196, 0.5472, 0.261], ["O", "2i", 0.2511, 0.7261, 0.9303], ["O", "2i", 0.3196, 0.3259, 0.9973], ["O", "2i", 0.3382, 0.4614, 0.6363], ["O", "2i", 0.3757, 0.0698, 0.7296], ["H", "2i", 0.0873, 0.6189, 0.8749], ["H", "2i", 0.2836, 0.5514, 0.6909], ["H", "2i", 0.2785, 0.5162, 0.3917], ["H", "2i", 0.3465, 0.9579, 0.8159]], "relaxed_in": "r²SCAN", "before_relaxation": {"source": "a guess, made by putting other elements into another crystal's structure, with its cell estimated from like compounds, by learned potentials and a fit to DFT's volumes", "space_group": "P-1", "cell": {"a": 6.699, "b": 6.716, "c": 7.557, "alpha": 90.23, "beta": 109.94, "gamma": 113.71}, "sites": [["Fr", "2i", 0.1812, 0.0155, 0.286], ["Sb", "2i", 0.4596, 0.6305, 0.1416], ["O", "2i", 0.2219, 0.5575, 0.2645], ["O", "2i", 0.2538, 0.7273, 0.9312], ["O", "2i", 0.314, 0.325, 0.9913], ["O", "2i", 0.3393, 0.4593, 0.6342], ["O", "2i", 0.3668, 0.0618, 0.7195], ["H", "2i", 0.0883, 0.6169, 0.874], ["H", "2i", 0.2794, 0.5393, 0.6945], ["H", "2i", 0.2818, 0.5267, 0.3954], ["H", "2i", 0.3387, 0.9555, 0.8082]]}}, "notes_on_the_results": {"notes": ["DFT reaches this structure both by itself and after a learned potential has taken the relaxation's first steps. No distortion of lower symmetry was looked for, except any that an order of spins or orbitals brings, so the crystal may be unstable against one.", "Through its 6 O, Sb shares an edge with 1 Sb. That count leaves out Fr.", "The formation energy is relative to bcc Fr (a calculated form, as the solid has never been made), rhombohedral Sb, O₂ molecules and H₂ molecules.", "The relaxed crystal is itself among the listed phases, one built by analogy with a form of CsSbO₅H₄.", "No moments survive from a start with parallel spins.", "The band gap is indirect, from the zone-boundary point k = (0.5, 0, −0.5) to Γ. The least direct gap lies at Γ. Here k is in the reciprocal axes of the conventional cell."]}, "run_times": {"relaxation_and_ground_state": ["The learned potential PET-MAD, first guess at the structure, which DFT may not use (22 atoms): 18 s on 4 vCPUs (AMD EPYC).", "r²SCAN single point, 3 runs (22 atoms): from 13 s (36 k-points, spin-polarised) to 23 s (150 k-points) on 16 vCPUs, summing to 59 s.", "r²SCAN single point (22 atoms, 3×3×3 k-mesh): 13 s on 4 vCPUs (Intel Xeon).", "r²SCAN relaxation, 2 runs (22 atoms): 20 s (3×3×3 k-mesh, 5 steps) and 48 s (36 k-points, 10 steps) on 16 vCPUs (AMD EPYC).", "r²SCAN single point with band energies, 2 runs (22 atoms, 48 k-points): 9 s (bands at 29 k-points) and 29 s (bands at 155 k-points) on 16 vCPUs.", "r²SCAN+SOC single point with band energies (22 atoms, 3×3×3 k-mesh, bands at 14 k-points): 42 s on 16 vCPUs (AMD EPYC).", "Together these used 57 vCPU-minutes."]}}